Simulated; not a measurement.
{"formula": "La3YO6", "space_group": "R-3", "property": "vacancy", "of": {"defect": "La vacancy", "charge": 0}, "method": {"name": "r²SCAN supercell, relaxed in a fixed cell", "program": "dft", "known_error": "In 25 pure metals the vacancy's energy was 0.3 eV from the measured one on average and up to 1.1 eV off, and five vacancies other than O's in compounds with a gap were 0.2 to 1.1 eV too low; no alloy or metallic compound was checked, and of magnetic compounds only two oxides, whose O vacancies were 0.3 and 0.9 eV too high."}, "notes": ["Those differ slightly, which adds to the error of any difference between the runs, and can by itself fail a check.", "It is in a supercell of 60 atoms that repeats every 10.1 Å.", "In the compound the chemical potential of La is at most its element's, and wherever it is lower, the vacancy costs less by as much.", "Only the neutral defect was calculated, though in a crystal with a gap a charged one may cost less.", "The remaining notes are on the crystal's structure and ground state.", "The gap in r²SCAN is typically 20 to 30% too narrow, by our tests."], "caution": "Some of these results are doubtful; see the notes after them.", "structure": {"cell": {"a": 10.145, "c": 11.787}, "sites": [["La", "18f", 0.0384, 0.2661, 0.2089], ["Y", "3a", 0, 0, 0], ["Y", "3b", 0, 0, 0.5], ["O", "18f", 0.0274, 0.1845, 0.8776], ["O", "18f", 0.0303, 0.2121, 0.4056]], "relaxed_in": "r²SCAN", "starting_structure": "a calculated one from the Alexandria database"}, "values": {"formation_energy_with_its_atom_put_in_its_element_eV": 12.74, "the_same_with_no_atom_moved_eV": 14.99, "element_as": "double hcp La (space group P6_3/mmc)", "change_of_net_moment_muB": 1.0}, "ground_state": {"method": "r²SCAN", "program": "dft", "energy_above_hull_meV_per_atom": 4, "magnetic_order": "none"}, "notes_on_the_results": {"notes": ["Relaxing moves the nearest atoms: 6 O by between 0.35 Å inwards and 0.49 Å outwards. That counts only the distance from the site, and the whole move is up to 2.09 Å. The distances that shorten by 0.4 Å or more, to under 3.6 Å, are 1 O–O from 3.54 to 1.34 Å, 1 La–O from 4.88 to 2.96 Å, 1 O–Y from 4.52 to 2.87 Å, 1 La–O from 3.97 to 3.41 Å, 1 O–O from 3.74 to 2.74 Å, 1 O–O from 3.84 to 3.30 Å and 3 more, which may include new bonds.", "The crystal's gap in r²SCAN is 4.32 eV, and the vacancy leaves 1.0 empty states in it, about 1.2 eV above the valence band. Further empty levels lie down to about 0.3 eV under the conduction band, and its filled levels lie up to about 0.2 eV above the valence band.", "Many real oxides, nitrides and halides trap a hole on one or two anions beside a cation's vacancy, and a functional without exact exchange tends to spread it. So such a vacancy's empty levels may lie much deeper in the gap, and nothing here shows that it is a shallow acceptor.", "A learned potential (PET-OMat) gave DFT its first guess. It also pushed the atoms around this vacancy to look for other minima, and the lowest that it reached in that way led DFT to the form that counts. Such a search can miss a still lower one. Four further starting structures for DFT had a new bond between two of the vacancy's anions. Those gave no clearly lower form. Also relaxed: the same site from a starting structure with bonded anions, 0.56 eV higher (its largest move is O's 2.13 Å and its shortest new contact is O–O at 1.34 Å); the same site from a starting structure with bonded anions, 0.60 eV higher (its largest move is O's 1.60 Å and its shortest new contact is O–O at 1.33 Å); the same site from a starting structure with bonded anions, 0.68 eV higher (its largest move is O's 1.66 Å and its shortest new contact is O–O at 1.33 Å); the same site from a starting structure with bonded anions, 0.71 eV higher; the same site from its first guess, 1.08 eV higher.", "The remaining notes are on the crystal's structure and ground state.", "Learned potentials relaxed some other structures of this formula and put them higher, and DFT didn't calculate them, so one may still be lower."]}, "run_times": {"this_property": ["The learned potential PET-OMat, relaxations of a supercell with a vacancy (59 atoms, 1 defect position): 82 s on 16 vCPUs (AMD EPYC).", "r²SCAN relaxation in a fixed cell, 15 runs (9 k-points): from 39 s (59 atoms, 5 steps) to 2.2 min (59 atoms, spin-polarised, 10 steps) on 16 vCPUs (AMD EPYC), summing to 21 min.", "r²SCAN single point, 16 runs (59 atoms, spin-polarised): from 46 s (9 k-points) to 77 s (18 k-points) on 16 vCPUs (AMD EPYC), summing to 15 min.", "r²SCAN single point, 2 runs (20 atoms): 12 s (27 k-points) and 18 s (54 k-points) on 4 vCPUs (AMD EPYC).", "r²SCAN single point, 2 runs (59 atoms, 9 k-points, spin-polarised): 2.8 to 15 min each on 16 vCPUs (AMD EPYC).", "Together these used 15 vCPU-hours.", "Its runs, timed or not, include those on the perfect crystal, but not any shared ones behind its element's energy."]}}